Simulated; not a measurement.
{"formula": "CuNiFeF6", "space_group": "P4_2nm", "property": "lattice thermal conductivity", "of": {"temperature_K": 600}, "method": {"name": "the phonons' Boltzmann equation with three-phonon, four-phonon and isotope scattering but none by spins, and wave-like tunnelling between branches, on forces from r²SCAN+U", "program": "The DFT code, phono3py 4.13 and FourPhonon 1.3, with our own scripts for the force constants", "known_error": "In our tests near 300 K, some in PBEsol, crystals that were too anharmonic for this method or had imaginary modes came out at 0.3 to 4 times the measured value."}, "notes": ["The crystal is taken as perfectly ordered, and any mixing of its elements on one kind of site, as in a solid solution, would usually lower the conductivity, and greatly if their masses differ widely.", "The forces are those of the ferrimagnetic state that was calculated, at 0 K. Heat that the spins carry is left out, and so is their scattering of phonons. That scattering would lower the lattice's part, above all where the spins are disordered. In our test at 300 K, MnF₂, MnO and MnTe, and NiO and Fe₂O₃ with a U, came out at 0.7 to 1.4 times their measured conductivities, but Cr₂O₃ at 3.4 times.", "An element's sites are numbered in the order in which the structure lists them.", "Wavevectors q are in the reciprocal axes of the conventional cell.", "The remaining notes are on the crystal's structure and ground state.", "r²SCAN+U can choose the wrong magnetic order, or give one to a crystal that really has none."], "caution": "Some of these results are doubtful; see the notes after them.", "structure": {"cell": {"a": 4.628, "c": 9.636}, "sites": [["Cu", "2a", 0, 0, 0], ["Ni", "2a", 0, 0, 0.3343], ["Fe", "2a", 0, 0, 0.6677], ["F", "4c", 0.2028, 0.2028, 0.497], ["F", "4c", 0.1978, 0.1978, 0.1735], ["F", "4c", 0.2007, 0.2007, 0.8323]], "relaxed_in": "r²SCAN+U (U = 2.4 eV on Ni and 2.5 eV on Fe)", "starting_structure": "a calculated one from the Alexandria database"}, "values": {"conductivity_W_per_m_K": null}, "ground_state": {"method": "r²SCAN+U", "program": "dft", "energy_above_hull_meV_per_atom": 29, "magnetic_order": "ferrimagnetic"}, "notes_on_the_results": {"notes": ["The conductivity isn't settled, since in displacements as large as thermal motion's at 600 K the cubic forces are 31.6% of the harmonic ones, and we trust force constants of the lattice at rest only up to 30%. The fitted force constants give no imaginary phonon.", "Its phonons' widths are on average 9.5% of their frequencies, where we trust this perturbation theory only up to 8%. The solution itself came to 2.06 W/(m K), as a mean over directions. That and the figures below may be far off, and count as no values. In our tests, crystals that were too anharmonic mostly came out at 0.4 to 0.9 times their measured conductivities, but CuI at 4 times. The force constants were fitted to the forces in 78 randomly displaced supercells, without the long-range forces of Born charges, for which the crystal's gap in r²SCAN+U is too narrow.", "By direction, the solution came to 2.07 W/(m K) in the plane of a and b, and 2.04 along c.", "The heat capacity is 3.47 MJ/(m³ K). In displacements as large as classical thermal motion's, the cubic forces are 32% of the harmonic ones. The strongest bonds set that figure, which says little of a loosely held atom. Over all the modes, most of which carry little heat, the phonons' widths are on average 9.5% of their frequencies. Four-phonon collisions make 23% of the scattering of those that carry the heat.", "Half of the heat is carried by phonons below 80 cm⁻¹, and nine tenths below 210, in a spectrum that reaches 523. Half is carried by free paths of over 2.9 nm, in modes that hold 1.6% of the heat capacity. Half is carried by phonons that are faster than 2.7 km/s, and half by those that live longer than 1.0 ps. These medians follow whichever modes still carry the heat, so more scattering can raise them.", "By frequency, in steps of 50 cm⁻¹ from zero, the shares of the heat are 31, 31, 17, 10, 5 and 2%, with 4% above 300. By branch, counted from the lowest at each wavevector, the first 6 carry 18, 19, 16, 6, 2 and 4%, and the other 48 together 35%.", "These are the 8 modes with the largest shares of the heat on this mesh of 405 wavevectors, each with its number of equivalent wavevectors, its frequency, speed and lifetime, and their joint share: branch 3 at q = (0, 0, 1/5), ×2, 45 cm⁻¹, 6.4 km/s, 9.9 ps, 5.2%; branch 3 at q = (1/9, 0, 0), ×4, 44 cm⁻¹, 5.3 km/s, 5.4 ps, 4.8%; branch 1 at q = (1/9, 0, 1/5), ×8, 29 cm⁻¹, 2.7 km/s, 10 ps, 4.0%; branch 2 at q = (2/9, 1/9, 0), ×8, 50 cm⁻¹, 4.8 km/s, 3.6 ps, 3.2%; branch 2 at q = (1/9, 0, 0), ×4, 35 cm⁻¹, 4.3 km/s, 4.7 ps, 2.8%; branch 2 at q = (1/9, 1/9, 1/5), ×8, 41 cm⁻¹, 3.6 km/s, 3.8 ps, 2.3%; branch 2 at q = (1/9, 0, 1/5), ×8, 37 cm⁻¹, 4.0 km/s, 2.6 ps, 2.2%; branch 1 at q = (1/9, 1/9, 0), ×4, 23 cm⁻¹, 2.0 km/s, 13 ps, 1.5%. The modes nearest Γ also stand for the longer waves that the mesh misses, so their shares, and those of the lowest frequencies, depend on the mesh. The four-phonon rates are sampled at random, so the lifetime and share of a mode that is scattered mostly that way can be far off.", "It would be 20% higher without four-phonon scattering, the same with one isotope of each element, and the same by relaxation times, which treat every collision as resisting the flow. Tunnelling between modes gives 40% of it, or 0.83 W/(m K), which is left out of the shares of the heat above. Our own correction for the longest sound waves, which phono3py's mesh samples poorly, gives 7% of the conductivity. In grains of 100 nm, whose walls scatter every phonon, it is 1.95 W/(m K), or 95% as much. That includes 0.83 W/(m K) of tunnelling, which was calculated again with the walls' scattering added to the modes' widths. Of the heat in those grains, tunnelling aside, half is carried below 85 cm⁻¹ and nine tenths below 220, and the lowest three branches carry 49%. With tunnelling, the conductivity within such a grain is 1.97 W/(m K) along a, 1.97 along b and 1.91 along c. Tunnelling isn't calculated again for the mean values without four-phonon scattering and with one isotope of each element, but is held at 0.83 W/(m K).", "By the fitted force constants, the lowest optical mode at Γ is 63 cm⁻¹, moving the atoms mostly perpendicular to c, with 100% of its kinetic energy on F (37% on F3 and 35% on F2); and the lowest mode of the waves that double the cell, at Z, is 26 cm⁻¹, moving the atoms mostly perpendicular to c, with 43% of its kinetic energy on F (17% on F3 and 17% on F2), 22% on Ni, 20% on Fe and 16% on Cu. Under 40 cm⁻¹ the fit can be off by tens of cm⁻¹, and can hide a weak instability. A mode can be low because its atoms are heavy, so these shares needn't show which atom is held most loosely.", "At 600 K its phonons are strongly damped. Heat then also shifts their frequencies, which is left out, and can change the value by a third or more.", "A separate calculation of its harmonic spectrum, by frozen waves, found no imaginary mode at its own wavevectors.", "The remaining notes are on the crystal's structure and ground state.", "The crystal has moments on Cu, which has no U, and in our tests on such compounds so narrow a gap in r²SCAN+U was typically a seventh of HSE06's."]}, "run_times": {"this_property": ["Drawing of randomly displaced supercells: 2 s on 4 vCPUs (Intel Xeon).", "r²SCAN+U single point, 82 runs (spin-polarised): from 86 s (54 atoms, 36 k-points) to 20 min (90 atoms, 4×4×4 k-mesh) on 16 vCPUs, summing to 8.0 h.", "phono3py and FourPhonon, phonon Boltzmann transport with three-phonon scattering and randomly sampled four-phonon processes, after a fit of force constants to given forces (18 atoms, 405 three-phonon q-points): 3.5 min on 16 vCPUs (AMD EPYC).", "Together these used 129 vCPU-hours."]}}